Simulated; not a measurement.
{"formula": "MgAu6Zn12", "space_group": "R-3", "property": "electric field gradients and quadrupole couplings", "method": {"name": "r²SCAN", "program": "dft", "known_error": "These runs use's own PAW data, which differ from the ground state's."}, "notes": ["The gradients are for atoms at rest. Vzz is the tensor's principal value of largest size. A coupling is the size of eQVzz/h, for the isotope's tabulated quadrupole moment Q (Stone, IAEA, INDC(NDS)-0833, 2021). A site's number counts its element's sites in the structure's order.", "Spin–orbit coupling is left out, which can move the gradients at and beside Au. In our tests it moved some heavy elements' by next to nothing, and Bi's in Bi₂Se₃ by over half."], "caution": "Some of these results are doubtful; see the notes after them.", "values": {"sites": {"Mg": {"Vzz_1e21_V_per_m2": 1.34, "asymmetry": 0.0, "isotope": "25Mg", "quadrupole_coupling_size_MHz": 6.46, "highest_NQR_line_MHz": 1.94}, "Au": {"Vzz_1e21_V_per_m2": 12.1, "asymmetry": 0.6, "Vzz_axis": "at 83° to its shortest bond (to Zn)", "isotope": "197Au", "quadrupole_coupling_size_MHz": 160, "highest_NQR_line_MHz": 84.8}, "Zn1": {"Vzz_1e21_V_per_m2": 5.29, "asymmetry": 0.77, "isotope": "67Zn", "quadrupole_coupling_size_MHz": 15.6, "highest_NQR_line_MHz": 4.29}, "Zn2": {"Vzz_1e21_V_per_m2": -4.71, "asymmetry": 0.68, "isotope": "67Zn", "quadrupole_coupling_size_MHz": 13.9, "highest_NQR_line_MHz": 3.88}}}, "structure": {"cell": {"a": 9.376, "c": 11.88}, "sites": [["Mg", "3a", 0, 0, 0], ["Au", "18f", 0.0188, 0.4224, 0.7179], ["Zn", "18f", 0.0551, 0.8422, 0.4143], ["Zn", "18f", 0.0619, 0.1826, 0.7982]], "relaxed_in": "r²SCAN", "starting_structure": "a calculated one from the Alexandria database"}, "ground_state": {"method": "r²SCAN", "program": "dft", "energy_above_hull_meV_per_atom": 46, "magnetic_order": "none"}, "notes_on_the_results": {"notes": ["By Löwdin's projections in the DFT code, Au's d orbitals hold 9.77 electrons, and dxy + dx²−y² − (dxz + dyz)/2 − dz² is −0.02, with z along the axis of Vzz. These counts move charge from anions to cations, so they compare only between sites with like neighbours, and to about 0.03 electron. A positive imbalance makes Vzz more positive, but uneven p orbitals, which aren't counted, often outweigh it.", "The gradient at Au is less sure than the known error says. Those of linear gold(I) were 11 to 38% too small, and those of square-planar gold(III) up to 1.9 mm/s off, most of all where the measured one is near zero.", "At Mg, Zn1 and Zn2, a coarser mesh of k-points may change the gradient by up to a quarter, or by 0.04 × 10²¹ V/m² where it is small."]}, "run_times": {"this_property": ["r²SCAN single point with electric field gradients (19 atoms, 686 k-points): 55 s on 16 vCPUs (Intel Xeon).", "r²SCAN single point with electric field gradients on a coarser k-mesh as a check (19 atoms, 324 k-points): 2.6 min on 4 vCPUs (Intel Xeon).", "r²SCAN single point (19 atoms, 324 k-points): 36 s on 16 vCPUs (Intel Xeon).", "Together these used 35 vCPU-minutes."]}}